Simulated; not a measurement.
{"material": "amorphous B₀.₈Sc₀.₂O₁.₅ on 4H-SiC", "family": "amorphous insulators on GaN and silicon carbide", "design": {"channel": "4H-SiC", "host": "B", "guest": "Sc", "share": 0.2, "nitrogen": 0}, "what": "one periodic stack of amorphous B₀.₈Sc₀.₂O₁.₅ and 4H-SiC(0001), with two interfaces", "formula": "Sc9B37C120H24O81Si120", "method": "Quenched from the melt with the learned potential PET-MAD, and partly relaxed in r²SCAN with the channel's inner planes held. The barriers use this stack's line-up, HSE06 edges for the channel, and dielectric-dependent PBE0 edges for the vibrating glass. The channel is two mirrored halves, whose backs are capped with hydrogen and face each other across a gap.", "check_against_measurements": {"summary": "Barriers for holes were compared with 18 photoemission values from three groups, mostly of simple oxides on GaN. A change of insulator within one group's values was 0.63 eV off, against 1.03 eV for predicting no change, but among the metal oxides alone it was hardly better than predicting no change. Barriers for electrons failed the same check (1.6 eV off, no better than no change), and oxynitrides, the interface's own dipole and the other properties are unchecked.", "properties": {"barrier for holes": {"bar": "missed, with an error in a change of 0.63 eV, where 0.5 was allowed and predicting no change gives 1.03", "least_change_taken_as_resolved": "0.65 eV"}}, "failed": {"barrier for electrons": "an error in a change of 1.63 eV, against a bar of 0.50 and 1.60 for predicting no change"}}, "known_limit": "Against 12 measured cases on GaN and SiC, ten of this method's conduction edges were within about 0.8 eV, as often high as low. MgO's was about 3 eV too low, and that of an oxide of Al and Ti 1.5 eV too high. So a change in the barrier for electrons between insulators was no better than predicting none.", "caveats": ["By our own rule, a cell is partly crystallised if its cations' strongest Bragg peak is over half a perfect crystal's. Glassy ones have 0.15 to 0.4 of it, and some lie between.", "The hybrid's gaps of these glasses can miss those of real films by about 2 eV either way. Silica's is 9.9 eV against a measured 8.9 (Afanas'ev and Stesmans, 2000), and MgO's barriers on GaN are 2.3 eV for holes and 0.1 for electrons, against a measured 1.2 and 2.8 (Supardan and colleagues, 2019)."], "quench_ps": 13.8, "partly_crystallised": false, "strongest_bragg_peak_of_the_cations": 0.242, "barriers_ev": {"electrons": 2.805, "holes": 2.842}, "r2scan_gap_at_one_k_point_ev": 2.266, "largest_force_left_ev_angstrom": 0.097, "structure_from_learned_potential": {"lattice_angstrom": [[9.228, 5.328, 0.0], [-9.228, 5.328, 0.0], [0.0, 0.0, 47.086]], "sites_fractional": [["Si", 0.0003, 0.5014, 0.5835], ["Si", 0.1665, 0.8414, 0.5817], ["Si", 0.9971, 0.0051, 0.5815], ["Si", 0.1704, 0.3376, 0.5812], ["Si", 0.3352, 0.6724, 0.5815], ["Si", 0.3321, 0.1648, 0.5816], ["Si", 0.493, 0.4986, 0.582], ["Si", 0.6681, 0.8298, 0.5809], ["Si", 0.4978, 0.9947, 0.5826], ["Si", 0.6686, 0.336, 0.5847], ["Si", 0.8283, 0.6672, 0.5822], ["Si", 0.8364, 0.1661, 0.5819], ["C", 0.1664, 0.6716, 0.5697], ["C", 0.3356, 0.0013, 0.568], ["C", 0.167, 0.168, 0.5685], ["C", 0.3322, 0.5048, 0.5678], ["C", 0.5032, 0.8342, 0.5682], ["C", 0.4991, 0.3332, 0.57], ["C", 0.6618, 0.662, 0.568], ["C", 0.8311, 0.9993, 0.5676], ["C", 0.6662, 0.1659, 0.5708], ["C", 0.8334, 0.5024, 0.5695], ["C", 0.9971, 0.836, 0.5694], ["C", 0.0011, 0.3345, 0.5689], ["Si", 0.1662, 0.6674, 0.529], ["Si", 0.334, 0.0002, 0.5283], ["Si", 0.1666, 0.1667, 0.5284], ["Si", 0.3332, 0.5012, 0.5282], ["Si", 0.5008, 0.8336, 0.5283], ["Si", 0.5003, 0.3334, 0.5292], ["Si", 0.6654, 0.6652, 0.5283], ["Si", 0.8328, 0.9999, 0.5281], ["Si", 0.6664, 0.1665, 0.5295], ["Si", 0.8332, 0.5004, 0.5292], ["Si", 0.9993, 0.8336, 0.5288], ["Si", 0.0001, 0.3336, 0.5288], ["C", 0.1667, 0.5, 0.5153], ["C", 0.3333, 0.8333, 0.5153], ["C", 0.1667, 1.0, 0.5153], ["C", 0.3333, 0.3333, 0.5153], ["C", 0.5, 0.6667, 0.5153], ["C", 0.5, 0.1667, 0.5153], ["C", 0.6667, 0.5, 0.5153], ["C", 0.8333, 0.8333, 0.5153], ["C", 0.6667, 1.0, 0.5153], ["C", 0.8333, 0.3333, 0.5153], ["C", 0.0, 0.6667, 0.5153], ["C", 0.0, 0.1667, 0.5153], ["Si", 0.1667, 0.5, 0.4751], ["Si", 0.3333, 0.8333, 0.4751], ["Si", 0.1667, 1.0, 0.4751], ["Si", 0.3333, 0.3333, 0.4751], ["Si", 0.5, 0.6667, 0.4751], ["Si", 0.5, 0.1667, 0.4751], ["Si", 0.6667, 0.5, 0.4751], ["Si", 0.8333, 0.8333, 0.4751], ["Si", 0.6667, 1.0, 0.4751], ["Si", 0.8333, 0.3333, 0.4751], ["Si", 0.0, 0.6667, 0.4751], ["Si", 0.0, 0.1667, 0.4751], ["C", 0.1667, 0.6667, 0.4617], ["C", 0.3333, 0.0, 0.4617], ["C", 0.1667, 0.1667, 0.4617], ["C", 0.3333, 0.5, 0.4617], ["C", 0.5, 0.8333, 0.4617], ["C", 0.5, 0.3333, 0.4617], ["C", 0.6667, 0.6667, 0.4617], ["C", 0.8333, 0.0, 0.4617], ["C", 0.6667, 0.1667, 0.4617], ["C", 0.8333, 0.5, 0.4617], ["C", 0.0, 0.8333, 0.4617], ["C", 0.0, 0.3333, 0.4617], ["Si", 0.1667, 0.6667, 0.4216], ["Si", 0.3333, 0.0, 0.4216], ["Si", 0.1667, 0.1667, 0.4216], ["Si", 0.3333, 0.5, 0.4216], ["Si", 0.5, 0.8333, 0.4216], ["Si", 0.5, 0.3333, 0.4216], ["Si", 0.6667, 0.6667, 0.4216], ["Si", 0.8333, 0.0, 0.4216], ["Si", 0.6667, 0.1667, 0.4216], ["Si", 0.8333, 0.5, 0.4216], ["Si", 0.0, 0.8333, 0.4216], ["Si", 0.0, 0.3333, 0.4216], ["C", 1.0, 0.5, 0.4083], ["C", 0.1667, 0.8333, 0.4083], ["C", 0.0, 0.0, 0.4083], ["C", 0.1667, 0.3333, 0.4083], ["C", 0.3333, 0.6667, 0.4083], ["C", 0.3333, 0.1667, 0.4083], ["C", 0.5, 0.5, 0.4083], ["C", 0.6667, 0.8333, 0.4083], ["C", 0.5, 1.0, 0.4083], ["C", 0.6667, 0.3333, 0.4083], ["C", 0.8333, 0.6667, 0.4083], ["C", 0.8333, 0.1667, 0.4083], ["Si", 1.0, 0.5, 0.3681], ["Si", 0.1667, 0.8333, 0.3681], ["Si", 0.0, 0.0, 0.3681], ["Si", 0.1667, 0.3333, 0.3681], ["Si", 0.3333, 0.6667, 0.3681], ["Si", 0.3333, 0.1667, 0.3681], ["Si", 0.5, 0.5, 0.3681], ["Si", 0.6667, 0.8333, 0.3681], ["Si", 0.5, 1.0, 0.3681], ["Si", 0.6667, 0.3333, 0.3681], ["Si", 0.8333, 0.6667, 0.3681], ["Si", 0.8333, 0.1667, 0.3681], ["C", 0.1667, 0.6667, 0.3547], ["C", 0.3333, 0.0, 0.3547], ["C", 0.1667, 0.1667, 0.3547], ["C", 0.3333, 0.5, 0.3547], ["C", 0.5, 0.8333, 0.3547], ["C", 0.5, 0.3333, 0.3547], ["C", 0.6667, 0.6667, 0.3547], ["C", 0.8333, 0.0, 0.3547], ["C", 0.6667, 0.1667, 0.3547], ["C", 0.8333, 0.5, 0.3547], ["C", 0.0, 0.8333, 0.3547], ["C", 0.0, 0.3333, 0.3547], ["H", 0.1667, 0.6667, 0.332], ["H", 0.3333, 0.0, 0.332], ["H", 0.1667, 0.1667, 0.332], ["H", 0.3333, 0.5, 0.332], ["H", 0.5, 0.8333, 0.332], ["H", 0.5, 0.3333, 0.332], ["H", 0.6667, 0.6667, 0.332], ["H", 0.8333, 0.0, 0.332], ["H", 0.6667, 0.1667, 0.332], ["H", 0.8333, 0.5, 0.332], ["H", 0.0, 0.8333, 0.332], ["H", 0.0, 0.3333, 0.332], ["Si", 0.0058, 0.5071, 0.9997], ["Si", 0.1612, 0.8271, 0.9996], ["Si", 0.9991, 0.9968, 0.0008], ["Si", 0.1722, 0.3335, 0.9991], ["Si", 0.337, 0.6776, 0.9996], ["Si", 0.3338, 0.1703, 0.0003], ["Si", 0.5069, 0.5081, 0.0009], ["Si", 0.6625, 0.8281, 0.0004], ["Si", 0.499, 0.9973, 0.0013], ["Si", 0.6692, 0.3338, 0.0007], ["Si", 0.8368, 0.6756, 0.0009], ["Si", 0.8297, 0.1694, 0.9993], ["C", 0.1694, 0.6686, 0.0144], ["C", 0.3305, 0.0, 0.0119], ["C", 0.1663, 0.1667, 0.0134], ["C", 0.3354, 0.505, 0.0119], ["C", 0.5021, 0.8349, 0.0148], ["C", 0.5024, 0.3366, 0.0128], ["C", 0.6697, 0.6692, 0.0151], ["C", 0.8311, 0.001, 0.0117], ["C", 0.665, 0.167, 0.014], ["C", 0.835, 0.5033, 0.0124], ["C", 0.0025, 0.835, 0.015], ["C", 0.0027, 0.3349, 0.0111], ["Si", 0.1673, 0.667, 0.0538], ["Si", 0.3321, 0.9997, 0.053], ["Si", 0.1665, 0.1664, 0.0535], ["Si", 0.3334, 0.5013, 0.0529], ["Si", 0.5003, 0.8333, 0.0541], ["Si", 0.5007, 0.334, 0.0534], ["Si", 0.6672, 0.6672, 0.0542], ["Si", 0.8324, 0.0001, 0.0529], ["Si", 0.6664, 0.1665, 0.0538], ["Si", 0.8337, 0.5009, 0.0532], ["Si", 0.0007, 0.8335, 0.0541], ["Si", 0.0008, 0.3337, 0.0527], ["C", 0.1667, 0.5, 0.0667], ["C", 0.3333, 0.8333, 0.0667], ["C", 0.1667, 1.0, 0.0667], ["C", 0.3333, 0.3333, 0.0667], ["C", 0.5, 0.6667, 0.0667], ["C", 0.5, 0.1667, 0.0667], ["C", 0.6667, 0.5, 0.0667], ["C", 0.8333, 0.8333, 0.0667], ["C", 0.6667, 1.0, 0.0667], ["C", 0.8333, 0.3333, 0.0667], ["C", 0.0, 0.6667, 0.0667], ["C", 0.0, 0.1667, 0.0667], ["Si", 0.1667, 0.5, 0.1069], ["Si", 0.3333, 0.8333, 0.1069], ["Si", 0.1667, 1.0, 0.1069], ["Si", 0.3333, 0.3333, 0.1069], ["Si", 0.5, 0.6667, 0.1069], ["Si", 0.5, 0.1667, 0.1069], ["Si", 0.6667, 0.5, 0.1069], ["Si", 0.8333, 0.8333, 0.1069], ["Si", 0.6667, 1.0, 0.1069], ["Si", 0.8333, 0.3333, 0.1069], ["Si", 0.0, 0.6667, 0.1069], ["Si", 0.0, 0.1667, 0.1069], ["C", 0.1667, 0.6667, 0.1203], ["C", 0.3333, 0.0, 0.1203], ["C", 0.1667, 0.1667, 0.1203], ["C", 0.3333, 0.5, 0.1203], ["C", 0.5, 0.8333, 0.1203], ["C", 0.5, 0.3333, 0.1203], ["C", 0.6667, 0.6667, 0.1203], ["C", 0.8333, 0.0, 0.1203], ["C", 0.6667, 0.1667, 0.1203], ["C", 0.8333, 0.5, 0.1203], ["C", 0.0, 0.8333, 0.1203], ["C", 0.0, 0.3333, 0.1203], ["Si", 0.1667, 0.6667, 0.1604], ["Si", 0.3333, 0.0, 0.1604], ["Si", 0.1667, 0.1667, 0.1604], ["Si", 0.3333, 0.5, 0.1604], ["Si", 0.5, 0.8333, 0.1604], ["Si", 0.5, 0.3333, 0.1604], ["Si", 0.6667, 0.6667, 0.1604], ["Si", 0.8333, 0.0, 0.1604], ["Si", 0.6667, 0.1667, 0.1604], ["Si", 0.8333, 0.5, 0.1604], ["Si", 0.0, 0.8333, 0.1604], ["Si", 0.0, 0.3333, 0.1604], ["C", 1.0, 0.5, 0.1737], ["C", 0.1667, 0.8333, 0.1737], ["C", 0.0, 0.0, 0.1737], ["C", 0.1667, 0.3333, 0.1737], ["C", 0.3333, 0.6667, 0.1737], ["C", 0.3333, 0.1667, 0.1737], ["C", 0.5, 0.5, 0.1737], ["C", 0.6667, 0.8333, 0.1737], ["C", 0.5, 1.0, 0.1737], ["C", 0.6667, 0.3333, 0.1737], ["C", 0.8333, 0.6667, 0.1737], ["C", 0.8333, 0.1667, 0.1737], ["Si", 1.0, 0.5, 0.2139], ["Si", 0.1667, 0.8333, 0.2139], ["Si", 0.0, 0.0, 0.2139], ["Si", 0.1667, 0.3333, 0.2139], ["Si", 0.3333, 0.6667, 0.2139], ["Si", 0.3333, 0.1667, 0.2139], ["Si", 0.5, 0.5, 0.2139], ["Si", 0.6667, 0.8333, 0.2139], ["Si", 0.5, 1.0, 0.2139], ["Si", 0.6667, 0.3333, 0.2139], ["Si", 0.8333, 0.6667, 0.2139], ["Si", 0.8333, 0.1667, 0.2139], ["C", 0.1667, 0.6667, 0.2273], ["C", 0.3333, 0.0, 0.2273], ["C", 0.1667, 0.1667, 0.2273], ["C", 0.3333, 0.5, 0.2273], ["C", 0.5, 0.8333, 0.2273], ["C", 0.5, 0.3333, 0.2273], ["C", 0.6667, 0.6667, 0.2273], ["C", 0.8333, 0.0, 0.2273], ["C", 0.6667, 0.1667, 0.2273], ["C", 0.8333, 0.5, 0.2273], ["C", 0.0, 0.8333, 0.2273], ["C", 0.0, 0.3333, 0.2273], ["H", 0.1667, 0.6667, 0.25], ["H", 0.3333, 0.0, 0.25], ["H", 0.1667, 0.1667, 0.25], ["H", 0.3333, 0.5, 0.25], ["H", 0.5, 0.8333, 0.25], ["H", 0.5, 0.3333, 0.25], ["H", 0.6667, 0.6667, 0.25], ["H", 0.8333, 0.0, 0.25], ["H", 0.6667, 0.1667, 0.25], ["H", 0.8333, 0.5, 0.25], ["H", 0.0, 0.8333, 0.25], ["H", 0.0, 0.3333, 0.25], ["B", 0.7258, 0.2299, 0.9509], ["B", 0.2744, 0.3174, 0.751], ["O", 0.1094, 0.7801, 0.6801], ["O", 0.3236, 0.8098, 0.6568], ["O", 0.5361, 0.6529, 0.924], ["O", 0.8543, 0.156, 0.6168], ["O", 0.4848, 0.1933, 0.8889], ["O", 0.3824, 0.9145, 0.7762], ["O", 0.4919, 0.9798, 0.9669], ["O", 0.7267, 0.4916, 0.7595], ["B", 0.0247, 0.139, 0.879], ["B", 0.5301, 0.6879, 0.8206], ["O", 0.7046, 0.9541, 0.8912], ["B", 0.2391, 0.304, 0.9035], ["O", 0.774, 0.9061, 0.7], ["O", 0.5192, 0.3996, 0.6906], ["B", 0.4208, 0.8509, 0.9505], ["O", 0.0224, 0.6509, 0.9232], ["O", 0.8115, 0.6826, 0.6168], ["O", 0.5421, 0.4064, 0.8099], ["O", 0.5181, 0.6258, 0.7065], ["B", 0.5157, 0.4488, 0.8338], ["O", 0.9919, 0.9753, 0.9666], ["O", 0.6875, 0.5109, 0.9038], ["O", 0.8983, 0.5517, 0.6728], ["O", 0.7719, 0.7803, 0.6587], ["O", 0.372, 0.1124, 0.8009], ["B", 0.4817, 0.8413, 0.8482], ["O", 0.1955, 0.2219, 0.6852], ["O", 0.6839, 0.8191, 0.6157], ["O", 0.9829, 0.0206, 0.6163], ["B", 0.5147, 0.5115, 0.6963], ["O", 0.347, 0.6956, 0.6163], ["O", 0.492, 0.9638, 0.8569], ["O", 0.0392, 0.7631, 0.8633], ["O", 0.9314, 0.0028, 0.8721], ["O", 0.6735, 0.3154, 0.9651], ["B", 0.8043, 0.9078, 0.6721], ["O", 0.1989, 0.3493, 0.6156], ["O", 0.1779, 0.8798, 0.6163], ["Sc", 0.5653, 0.5935, 0.8872], ["B", 0.2293, 0.639, 0.8487], ["O", 0.9213, 0.8446, 0.9239], ["O", 0.1095, 0.8174, 0.7538], ["O", 0.5199, 0.1321, 0.6981], ["O", 0.8664, 0.0376, 0.6578], ["B", 0.4267, 0.0556, 0.7809], ["O", 0.6751, 0.0506, 0.7179], ["O", 0.4148, 0.7708, 0.7224], ["B", 0.2875, 0.0482, 0.8245], ["O", 0.4632, 0.4915, 0.6166], ["O", 0.1839, 0.7129, 0.8308], ["O", 0.808, 0.1836, 0.9647], ["B", 0.9216, 0.8439, 0.9517], ["O", 0.0944, 0.38, 0.6794], ["O", 0.242, 0.5842, 0.7775], ["Sc", 0.4657, 0.9722, 0.7318], ["O", 0.5241, 0.5287, 0.9662], ["B", 0.9008, 0.0702, 0.6301], ["B", 0.0355, 0.1078, 0.7385], ["B", 0.7906, 0.9068, 0.8808], ["O", 0.1242, 0.1697, 0.9009], ["O", 0.0337, 0.2553, 0.8646], ["B", 0.2556, 0.0129, 0.6301], ["O", 0.364, 0.276, 0.7386], ["O", 0.6799, 0.3413, 0.6185], ["O", 0.1996, 0.3226, 0.9643], ["B", 0.144, 0.393, 0.8686], ["Sc", 0.5765, 0.3288, 0.9222], ["O", 0.1294, 0.2412, 0.7509], ["B", 0.2893, 0.281, 0.952], ["Sc", 0.1773, 0.7292, 0.7821], ["O", 0.5312, 0.5858, 0.8396], ["O", 0.6377, 0.7926, 0.9662], ["Sc", 0.9073, 0.7003, 0.897], ["O", 0.271, 0.0049, 0.6591], ["O", 0.2692, 0.5153, 0.713], ["B", 0.7561, 0.7589, 0.6302], ["B", 0.8446, 0.5417, 0.7734], ["O", 0.0167, 0.5304, 0.9655], ["O", 0.3415, 0.2011, 0.9651], ["B", 0.3974, 0.6453, 0.7142], ["B", 0.0257, 0.6304, 0.6849], ["B", 0.1513, 0.934, 0.7374], ["O", 0.3416, 0.3243, 0.9242], ["O", 0.1341, 0.4987, 0.855], ["B", 0.6526, 0.1596, 0.6916], ["O", 0.8474, 0.7096, 0.9668], ["O", 0.7514, 0.7627, 0.8777], ["B", 0.1994, 0.3389, 0.6744], ["O", 0.3674, 0.7041, 0.858], ["O", 0.322, 0.1212, 0.8497], ["Sc", 0.3478, 0.1784, 0.6978], ["O", 0.3547, 0.4366, 0.7688], ["O", 0.2806, 0.9945, 0.7225], ["O", 0.425, 0.8667, 0.9227], ["O", 0.6827, 0.2079, 0.9237], ["B", 0.4333, 0.2248, 0.8653], ["O", 0.759, 0.2297, 0.6747], ["O", 0.3174, 0.1435, 0.6167], ["O", 0.5278, 0.1568, 0.7631], ["B", 0.3822, 0.8228, 0.6301], ["B", 0.3489, 0.5561, 0.78], ["Sc", 0.8416, 0.393, 0.646], ["B", 0.0593, 0.6593, 0.95], ["B", 0.5667, 0.6609, 0.9512], ["O", 0.9995, 0.4937, 0.6173], ["B", 0.2324, 0.8586, 0.6659], ["O", 0.2603, 0.4184, 0.8866], ["O", 0.5769, 0.8251, 0.8308], ["O", 0.469, 0.9574, 0.6174], ["B", 0.1443, 0.4906, 0.6988], ["Sc", 0.5223, 0.3435, 0.77], ["O", 0.9027, 0.0932, 0.7335], ["B", 0.7847, 0.0165, 0.7168], ["O", 0.4813, 0.373, 0.8598], ["O", 0.0877, 0.5764, 0.7038], ["O", 0.0666, 0.0003, 0.7351], ["O", 0.9546, 0.5837, 0.7885], ["B", 0.3293, 0.4281, 0.6299], ["O", 0.477, 0.6483, 0.7945], ["O", 0.3216, 0.4377, 0.6584], ["O", 0.1681, 0.9136, 0.8221], ["B", 0.1228, 0.7969, 0.8411], ["O", 0.1368, 0.7935, 0.9654], ["O", 0.3507, 0.7162, 0.9653], ["Sc", 0.5633, 0.0169, 0.8966]]}, "structure_after_r2scan": {"lattice_angstrom": [[9.228, 5.328, 0.0], [-9.228, 5.328, 0.0], [0.0, 0.0, 47.086]], "sites_fractional": [["Si", 0.9984, 0.4977, 0.5839], ["Si", 0.1662, 0.8387, 0.5817], ["Si", 0.9976, 0.0039, 0.5809], ["Si", 0.1707, 0.3363, 0.5813], ["Si", 0.335, 0.6701, 0.5813], ["Si", 0.3316, 0.1624, 0.5816], ["Si", 0.4932, 0.4966, 0.5817], ["Si", 0.6677, 0.8284, 0.5805], ["Si", 0.4979, 0.9932, 0.5822], ["Si", 0.6678, 0.3337, 0.5847], ["Si", 0.8283, 0.6654, 0.5819], ["Si", 0.8362, 0.1649, 0.5817], ["C", 0.1653, 0.6687, 0.5701], ["C", 0.3352, 0.9995, 0.568], ["C", 0.1674, 0.167, 0.5684], ["C", 0.3323, 0.5032, 0.5677], ["C", 0.5029, 0.8325, 0.568], ["C", 0.4987, 0.3312, 0.57], ["C", 0.6617, 0.6607, 0.5678], ["C", 0.8309, 0.9981, 0.5674], ["C", 0.6662, 0.1644, 0.5707], ["C", 0.8329, 0.5006, 0.5696], ["C", 0.9974, 0.8345, 0.5693], ["C", 0.0014, 0.3328, 0.569], ["Si", 0.1659, 0.6668, 0.5292], ["Si", 0.334, 1.0, 0.5284], ["Si", 0.1668, 0.1667, 0.5284], ["Si", 0.3331, 0.5009, 0.5282], ["Si", 0.5009, 0.8333, 0.5283], ["Si", 0.5001, 0.3329, 0.5292], ["Si", 0.6652, 0.6648, 0.5282], ["Si", 0.8327, 0.9997, 0.528], ["Si", 0.6664, 0.1661, 0.5294], ["Si", 0.8331, 0.5001, 0.5293], ["Si", 0.9994, 0.8333, 0.5288], ["Si", 0.0004, 0.3334, 0.5289], ["C", 0.1667, 0.5, 0.5153], ["C", 0.3333, 0.8333, 0.5153], ["C", 0.1667, 1.0, 0.5153], ["C", 0.3333, 0.3333, 0.5153], ["C", 0.5, 0.6667, 0.5153], ["C", 0.5, 0.1667, 0.5153], ["C", 0.6667, 0.5, 0.5153], ["C", 0.8333, 0.8333, 0.5153], ["C", 0.6667, 1.0, 0.5153], ["C", 0.8333, 0.3333, 0.5153], ["C", 0.0, 0.6667, 0.5153], ["C", 0.0, 0.1667, 0.5153], ["Si", 0.1667, 0.5, 0.4751], ["Si", 0.3333, 0.8333, 0.4751], ["Si", 0.1667, 1.0, 0.4751], ["Si", 0.3333, 0.3333, 0.4751], ["Si", 0.5, 0.6667, 0.4751], ["Si", 0.5, 0.1667, 0.4751], ["Si", 0.6667, 0.5, 0.4751], ["Si", 0.8333, 0.8333, 0.4751], ["Si", 0.6667, 1.0, 0.4751], ["Si", 0.8333, 0.3333, 0.4751], ["Si", 0.0, 0.6667, 0.4751], ["Si", 0.0, 0.1667, 0.4751], ["C", 0.1667, 0.6667, 0.4617], ["C", 0.3333, 0.0, 0.4617], ["C", 0.1667, 0.1667, 0.4617], ["C", 0.3333, 0.5, 0.4617], ["C", 0.5, 0.8333, 0.4617], ["C", 0.5, 0.3333, 0.4617], ["C", 0.6667, 0.6667, 0.4617], ["C", 0.8333, 0.0, 0.4617], ["C", 0.6667, 0.1667, 0.4617], ["C", 0.8333, 0.5, 0.4617], ["C", 0.0, 0.8333, 0.4617], ["C", 0.0, 0.3333, 0.4617], ["Si", 0.1667, 0.6667, 0.4216], ["Si", 0.3333, 0.0, 0.4216], ["Si", 0.1667, 0.1667, 0.4216], ["Si", 0.3333, 0.5, 0.4216], ["Si", 0.5, 0.8333, 0.4216], ["Si", 0.5, 0.3333, 0.4216], ["Si", 0.6667, 0.6667, 0.4216], ["Si", 0.8333, 0.0, 0.4216], ["Si", 0.6667, 0.1667, 0.4216], ["Si", 0.8333, 0.5, 0.4216], ["Si", 0.0, 0.8333, 0.4216], ["Si", 0.0, 0.3333, 0.4216], ["C", 1.0, 0.5, 0.4083], ["C", 0.1667, 0.8333, 0.4083], ["C", 0.0, 0.0, 0.4083], ["C", 0.1667, 0.3333, 0.4083], ["C", 0.3333, 0.6667, 0.4083], ["C", 0.3333, 0.1667, 0.4083], ["C", 0.5, 0.5, 0.4083], ["C", 0.6667, 0.8333, 0.4083], ["C", 0.5, 1.0, 0.4083], ["C", 0.6667, 0.3333, 0.4083], ["C", 0.8333, 0.6667, 0.4083], ["C", 0.8333, 0.1667, 0.4083], ["Si", 1.0, 0.5, 0.3681], ["Si", 0.1667, 0.8333, 0.3681], ["Si", 0.0, 0.0, 0.3681], ["Si", 0.1667, 0.3333, 0.3681], ["Si", 0.3333, 0.6667, 0.3681], ["Si", 0.3333, 0.1667, 0.3681], ["Si", 0.5, 0.5, 0.3681], ["Si", 0.6667, 0.8333, 0.3681], ["Si", 0.5, 1.0, 0.3681], ["Si", 0.6667, 0.3333, 0.3681], ["Si", 0.8333, 0.6667, 0.3681], ["Si", 0.8333, 0.1667, 0.3681], ["C", 0.1667, 0.6667, 0.3547], ["C", 0.3333, 0.0, 0.3547], ["C", 0.1667, 0.1667, 0.3547], ["C", 0.3333, 0.5, 0.3547], ["C", 0.5, 0.8333, 0.3547], ["C", 0.5, 0.3333, 0.3547], ["C", 0.6667, 0.6667, 0.3547], ["C", 0.8333, 0.0, 0.3547], ["C", 0.6667, 0.1667, 0.3547], ["C", 0.8333, 0.5, 0.3547], ["C", 0.0, 0.8333, 0.3547], ["C", 0.0, 0.3333, 0.3547], ["H", 0.1667, 0.6667, 0.332], ["H", 0.3333, 0.0, 0.332], ["H", 0.1667, 0.1667, 0.332], ["H", 0.3333, 0.5, 0.332], ["H", 0.5, 0.8333, 0.332], ["H", 0.5, 0.3333, 0.332], ["H", 0.6667, 0.6667, 0.332], ["H", 0.8333, 0.0, 0.332], ["H", 0.6667, 0.1667, 0.332], ["H", 0.8333, 0.5, 0.332], ["H", 0.0, 0.8333, 0.332], ["H", 0.0, 0.3333, 0.332], ["Si", 0.0046, 0.5053, 0.9996], ["Si", 0.1605, 0.8257, 0.9996], ["Si", 0.9981, 0.995, 0.0005], ["Si", 0.1714, 0.3318, 0.999], ["Si", 0.3357, 0.6752, 0.9998], ["Si", 0.3338, 0.1688, 0.0003], ["Si", 0.506, 0.506, 0.0009], ["Si", 0.6615, 0.8264, 0.0003], ["Si", 0.4981, 0.9953, 0.0011], ["Si", 0.6683, 0.3317, 0.0006], ["Si", 0.8357, 0.6736, 0.0009], ["Si", 0.8293, 0.1676, 0.9992], ["C", 0.1683, 0.6668, 0.0144], ["C", 0.3302, 0.9988, 0.0117], ["C", 0.1656, 0.1647, 0.0132], ["C", 0.3345, 0.5031, 0.0119], ["C", 0.5014, 0.8334, 0.0148], ["C", 0.5022, 0.335, 0.0128], ["C", 0.6688, 0.6674, 0.015], ["C", 0.8306, 0.9997, 0.0116], ["C", 0.6644, 0.165, 0.0139], ["C", 0.834, 0.5015, 0.0123], ["C", 0.0018, 0.8337, 0.0149], ["C", 0.0021, 0.3335, 0.0109], ["Si", 0.167, 0.6667, 0.0537], ["Si", 0.3319, 0.9993, 0.053], ["Si", 0.1662, 0.1658, 0.0534], ["Si", 0.3332, 0.501, 0.0529], ["Si", 0.5003, 0.8331, 0.054], ["Si", 0.5008, 0.3338, 0.0534], ["Si", 0.6671, 0.6669, 0.0542], ["Si", 0.8322, 0.9997, 0.0528], ["Si", 0.6661, 0.1659, 0.0537], ["Si", 0.8334, 0.5006, 0.0531], ["Si", 0.0006, 0.8333, 0.054], ["Si", 0.0008, 0.3334, 0.0526], ["C", 0.1667, 0.5, 0.0667], ["C", 0.3333, 0.8333, 0.0667], ["C", 0.1667, 1.0, 0.0667], ["C", 0.3333, 0.3333, 0.0667], ["C", 0.5, 0.6667, 0.0667], ["C", 0.5, 0.1667, 0.0667], ["C", 0.6667, 0.5, 0.0667], ["C", 0.8333, 0.8333, 0.0667], ["C", 0.6667, 1.0, 0.0667], ["C", 0.8333, 0.3333, 0.0667], ["C", 0.0, 0.6667, 0.0667], ["C", 0.0, 0.1667, 0.0667], ["Si", 0.1667, 0.5, 0.1069], ["Si", 0.3333, 0.8333, 0.1069], ["Si", 0.1667, 1.0, 0.1069], ["Si", 0.3333, 0.3333, 0.1069], ["Si", 0.5, 0.6667, 0.1069], ["Si", 0.5, 0.1667, 0.1069], ["Si", 0.6667, 0.5, 0.1069], ["Si", 0.8333, 0.8333, 0.1069], ["Si", 0.6667, 1.0, 0.1069], ["Si", 0.8333, 0.3333, 0.1069], ["Si", 0.0, 0.6667, 0.1069], ["Si", 0.0, 0.1667, 0.1069], ["C", 0.1667, 0.6667, 0.1203], ["C", 0.3333, 0.0, 0.1203], ["C", 0.1667, 0.1667, 0.1203], ["C", 0.3333, 0.5, 0.1203], ["C", 0.5, 0.8333, 0.1203], ["C", 0.5, 0.3333, 0.1203], ["C", 0.6667, 0.6667, 0.1203], ["C", 0.8333, 0.0, 0.1203], ["C", 0.6667, 0.1667, 0.1203], ["C", 0.8333, 0.5, 0.1203], ["C", 0.0, 0.8333, 0.1203], ["C", 0.0, 0.3333, 0.1203], ["Si", 0.1667, 0.6667, 0.1604], ["Si", 0.3333, 0.0, 0.1604], ["Si", 0.1667, 0.1667, 0.1604], ["Si", 0.3333, 0.5, 0.1604], ["Si", 0.5, 0.8333, 0.1604], ["Si", 0.5, 0.3333, 0.1604], ["Si", 0.6667, 0.6667, 0.1604], ["Si", 0.8333, 0.0, 0.1604], ["Si", 0.6667, 0.1667, 0.1604], ["Si", 0.8333, 0.5, 0.1604], ["Si", 0.0, 0.8333, 0.1604], ["Si", 0.0, 0.3333, 0.1604], ["C", 1.0, 0.5, 0.1737], ["C", 0.1667, 0.8333, 0.1737], ["C", 0.0, 0.0, 0.1737], ["C", 0.1667, 0.3333, 0.1737], ["C", 0.3333, 0.6667, 0.1737], ["C", 0.3333, 0.1667, 0.1737], ["C", 0.5, 0.5, 0.1737], ["C", 0.6667, 0.8333, 0.1737], ["C", 0.5, 1.0, 0.1737], ["C", 0.6667, 0.3333, 0.1737], ["C", 0.8333, 0.6667, 0.1737], ["C", 0.8333, 0.1667, 0.1737], ["Si", 1.0, 0.5, 0.2139], ["Si", 0.1667, 0.8333, 0.2139], ["Si", 0.0, 0.0, 0.2139], ["Si", 0.1667, 0.3333, 0.2139], ["Si", 0.3333, 0.6667, 0.2139], ["Si", 0.3333, 0.1667, 0.2139], ["Si", 0.5, 0.5, 0.2139], ["Si", 0.6667, 0.8333, 0.2139], ["Si", 0.5, 1.0, 0.2139], ["Si", 0.6667, 0.3333, 0.2139], ["Si", 0.8333, 0.6667, 0.2139], ["Si", 0.8333, 0.1667, 0.2139], ["C", 0.1667, 0.6667, 0.2273], ["C", 0.3333, 0.0, 0.2273], ["C", 0.1667, 0.1667, 0.2273], ["C", 0.3333, 0.5, 0.2273], ["C", 0.5, 0.8333, 0.2273], ["C", 0.5, 0.3333, 0.2273], ["C", 0.6667, 0.6667, 0.2273], ["C", 0.8333, 0.0, 0.2273], ["C", 0.6667, 0.1667, 0.2273], ["C", 0.8333, 0.5, 0.2273], ["C", 0.0, 0.8333, 0.2273], ["C", 0.0, 0.3333, 0.2273], ["H", 0.1667, 0.6667, 0.25], ["H", 0.3333, 0.0, 0.25], ["H", 0.1667, 0.1667, 0.25], ["H", 0.3333, 0.5, 0.25], ["H", 0.5, 0.8333, 0.25], ["H", 0.5, 0.3333, 0.25], ["H", 0.6667, 0.6667, 0.25], ["H", 0.8333, 0.0, 0.25], ["H", 0.6667, 0.1667, 0.25], ["H", 0.8333, 0.5, 0.25], ["H", 0.0, 0.8333, 0.25], ["H", 0.0, 0.3333, 0.25], ["B", 0.7232, 0.2237, 0.951], ["B", 0.2752, 0.2907, 0.7531], ["O", 0.1115, 0.7663, 0.6781], ["O", 0.3346, 0.8087, 0.657], ["O", 0.5296, 0.6491, 0.9243], ["O", 0.8536, 0.1541, 0.6168], ["O", 0.4767, 0.1767, 0.8902], ["O", 0.374, 0.8846, 0.7782], ["O", 0.4906, 0.9763, 0.9667], ["O", 0.7156, 0.4522, 0.7624], ["B", 0.013, 0.1252, 0.8806], ["B", 0.5218, 0.6678, 0.8214], ["O", 0.6934, 0.9405, 0.8909], ["B", 0.231, 0.2932, 0.9038], ["O", 0.7908, 0.9076, 0.6996], ["O", 0.5293, 0.3813, 0.6946], ["B", 0.417, 0.8461, 0.9507], ["O", 0.0201, 0.6499, 0.9233], ["O", 0.8116, 0.6807, 0.6164], ["O", 0.5369, 0.3838, 0.8136], ["O", 0.5448, 0.6157, 0.7101], ["B", 0.5037, 0.429, 0.8365], ["O", 0.99, 0.9722, 0.9662], ["O", 0.6765, 0.4981, 0.9049], ["O", 0.9125, 0.5257, 0.6748], ["O", 0.7724, 0.778, 0.6582], ["O", 0.3708, 0.0894, 0.802], ["B", 0.4652, 0.8188, 0.849], ["O", 0.2064, 0.2049, 0.6879], ["O", 0.6845, 0.8179, 0.6154], ["O", 0.984, 0.0201, 0.6157], ["B", 0.5357, 0.4972, 0.7009], ["O", 0.3495, 0.693, 0.6162], ["O", 0.4754, 0.9418, 0.8574], ["O", 0.0202, 0.7424, 0.8628], ["O", 0.9221, 0.9894, 0.8729], ["O", 0.6709, 0.31, 0.965], ["B", 0.8119, 0.9067, 0.6713], ["O", 0.2004, 0.3475, 0.6157], ["O", 0.1789, 0.8756, 0.6164], ["Sc", 0.5553, 0.5811, 0.8885], ["B", 0.2108, 0.6213, 0.8508], ["O", 0.9111, 0.8389, 0.9237], ["O", 0.103, 0.79, 0.7557], ["O", 0.5194, 0.1043, 0.7008], ["O", 0.8719, 0.0366, 0.6574], ["B", 0.4233, 0.0257, 0.7827], ["O", 0.6911, 0.0527, 0.7159], ["O", 0.4473, 0.7663, 0.7247], ["B", 0.2828, 0.0296, 0.8257], ["O", 0.4646, 0.4873, 0.6164], ["O", 0.1707, 0.6948, 0.8316], ["O", 0.8078, 0.1803, 0.9646], ["B", 0.9173, 0.8403, 0.9516], ["O", 0.1141, 0.3694, 0.6825], ["O", 0.2437, 0.558, 0.7793], ["Sc", 0.4633, 0.955, 0.7331], ["O", 0.5226, 0.5247, 0.966], ["B", 0.9027, 0.0693, 0.6296], ["B", 0.0324, 0.0844, 0.7417], ["B", 0.7805, 0.8931, 0.8812], ["O", 0.1251, 0.1556, 0.8996], ["O", 0.0085, 0.2422, 0.8693], ["B", 0.257, 0.0082, 0.6301], ["O", 0.3635, 0.2458, 0.7416], ["O", 0.6764, 0.3347, 0.6186], ["O", 0.1981, 0.3198, 0.9641], ["B", 0.12, 0.3805, 0.8724], ["Sc", 0.5672, 0.3159, 0.9236], ["O", 0.1303, 0.2203, 0.7524], ["B", 0.2882, 0.2786, 0.9522], ["Sc", 0.1713, 0.6977, 0.7828], ["O", 0.5175, 0.5659, 0.841], ["O", 0.6356, 0.7892, 0.9662], ["Sc", 0.8961, 0.6889, 0.8978], ["O", 0.274, 0.9975, 0.6591], ["O", 0.2956, 0.5116, 0.7144], ["B", 0.7556, 0.7565, 0.6295], ["B", 0.8363, 0.5008, 0.7749], ["O", 0.0154, 0.5283, 0.9653], ["O", 0.3425, 0.1998, 0.965], ["B", 0.4252, 0.6387, 0.7167], ["B", 0.0421, 0.6176, 0.6845], ["B", 0.1448, 0.9088, 0.7397], ["O", 0.3369, 0.3173, 0.924], ["O", 0.1087, 0.4861, 0.8589], ["B", 0.6578, 0.1305, 0.6946], ["O", 0.846, 0.7066, 0.9667], ["O", 0.74, 0.7484, 0.8778], ["B", 0.2124, 0.3217, 0.6763], ["O", 0.3505, 0.6819, 0.8587], ["O", 0.3177, 0.1061, 0.8502], ["Sc", 0.3553, 0.1567, 0.6995], ["O", 0.356, 0.41, 0.771], ["O", 0.2737, 0.969, 0.7245], ["O", 0.4165, 0.8597, 0.9228], ["O", 0.6785, 0.1995, 0.9238], ["B", 0.4218, 0.2076, 0.8672], ["O", 0.7433, 0.2068, 0.6741], ["O", 0.3161, 0.1386, 0.6168], ["O", 0.5276, 0.1257, 0.7652], ["B", 0.3883, 0.821, 0.6299], ["B", 0.3522, 0.5319, 0.7813], ["Sc", 0.8334, 0.3703, 0.6462], ["B", 0.0582, 0.6577, 0.9502], ["B", 0.5635, 0.6572, 0.9515], ["O", 0.9917, 0.4819, 0.6176], ["B", 0.2376, 0.8511, 0.6653], ["O", 0.2416, 0.4081, 0.8887], ["O", 0.5594, 0.8028, 0.8313], ["O", 0.4707, 0.9552, 0.617], ["B", 0.1713, 0.4876, 0.6999], ["Sc", 0.5124, 0.3083, 0.7745], ["O", 0.8991, 0.0724, 0.7374], ["B", 0.7972, 0.0123, 0.717], ["O", 0.4617, 0.3545, 0.8626], ["O", 0.1235, 0.5821, 0.7028], ["O", 0.0599, 0.9749, 0.7384], ["O", 0.9514, 0.5426, 0.7884], ["B", 0.3317, 0.417, 0.63], ["O", 0.483, 0.6283, 0.7944], ["O", 0.329, 0.4115, 0.6586], ["O", 0.1594, 0.8993, 0.8232], ["B", 0.1092, 0.7799, 0.8414], ["O", 0.1363, 0.7918, 0.9653], ["O", 0.3486, 0.7123, 0.9655], ["Sc", 0.5549, 0.0069, 0.8966]]}, "definitions": "The barrier for holes is the channel's valence edge less the insulator's, and that for electrons is the insulator's conduction edge less the channel's. By our own rule, the glass's valence edge passes over one filled level for every 20 anions, which in oxides usually puts it 0.2 to 0.7 eV under the highest, and with nitrogen can put it further. Its conduction edge passes over up to as many empty levels that are spread over fewer than ten atoms.", "run_times": ["r²SCAN and HSE06 on the channel's crystal (8 atoms): 8 s on 16 vCPUs (Intel Xeon).", "melt, quench and vibrations of the glass with PET-MAD, 6 runs (125 atoms): 2,431 to 2,560 s each on 4 vCPUs (AMD EPYC).", "r²SCAN relaxation of the glass in the DFT code, 6 runs (125 atoms): 290 to 943 s each on 16 vCPUs (AMD EPYC).", "levels of the glass in the DFT code, once with HSE06 and twice with dielectric-dependent PBE0, 6 runs (125 atoms): 259 to 428 s each on 16 vCPUs (AMD EPYC, Intel Xeon).", "melt and quench of the insulator on the channel with PET-MAD, 10 runs (295 atoms): 760 to 7,579 s each on 16 vCPUs (AMD EPYC, Intel Xeon).", "r²SCAN relaxation of the stack in the DFT code, 10 runs (391 atoms): 190 to 588 s each on 16 vCPUs (AMD EPYC, Intel Xeon)."]}